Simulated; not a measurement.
{"formula": "PaS2", "space_group": "P-62m", "property": "magnetic ground state among collinear orders", "method": {"name": "r²SCAN", "program": "dft", "known_error": "On compounds of Ce, Yb and the actinides in our tests, it told rightly whether a magnet has a net moment or is an antiferromagnet in 29 of 41, and gave moments to 30 of 43 that have no magnetic order. Its competing phases and elements may have used any of our builds. Put on one zero, their energies agreed within 0.13 meV per atom in nine of ten, but about one magnetic run in fifty ended in another state."}, "notes": ["The moments are spins alone, and a site's is that within a sphere whose radius is about 0.4 of its atom's shortest bond.", "A label such as Pa1 counts that element's sites, in the structure's order.", "The values with spin–orbit coupling rest on a further run, with no atom moved and the spins started along c. All the others leave it out.", "Few compounds of Pa have been made, so a missing competing phase is likelier than usual.", "A partly filled 5f shell has several states in r²SCAN, and a calculation can end in one that is up to 0.1 eV per atom above the lowest, with another gap and another ranking of the magnetic orders.", "The moments on protactinium are the spins alone, without the orbital moment, which opposes the spin and is usually as large or larger. The real moments on protactinium, and their order, may be quite different, or they may vanish.", "r²SCAN puts the filled 5f levels of protactinium too high and the empty ones too low, which can close a gap.", "r²SCAN can give a metal moments that are too large, or that the real one lacks, and can choose the wrong order."], "caution": "Some of these results are doubtful; see the notes after them.", "structure": {"cell": {"a": 7.377, "c": 3.982}, "sites": [["Pa", "1a", 0, 0, 0], ["Pa", "2d", "1/3", "2/3", 0.5], ["S", "3f", 0.403, 0, 0], ["S", "3g", 0.7396, 0, 0.5]], "relaxed_in": "r²SCAN", "starting_structure": "a guess, made by putting other elements into another crystal's structure, and relaxing or resizing it with learned potentials"}, "values": {"magnetic_order": "antiferromagnetic", "kind_of_order_is_decided_in_this_method": false, "net_moment_μB_per_formula_unit": 0.0, "site_moments_μB": {"Pa1": [0.66, -0.66], "Pa2": [0.82, -0.82]}, "with_spin_orbit": {"sizes_of_spin_moments_μB": {"Pa": {"from": 0.51, "to": 0.64}}}, "without_it_on_the_same_k_points": {"sizes_of_spin_moments_μB": {"Pa": {"from": 0.66, "to": 0.82}}}, "list_of_orders": [{"order": "the ground state's order (spins opposed in none of the Pa1–Pa1 pairs at 3.98 Å, 2/3 of the Pa2–Pa2 pairs at 4.26 Å, 2/3 of the Pa1–Pa2 pairs at 4.70 Å and 2/3 of the Pa2–Pa2 pairs at 5.83 Å)", "energy_meV_per_magnetic_atom": -3.6}, {"order": "spins opposed in none of the Pa1–Pa1 pairs at 3.98 Å, none of the Pa2–Pa2 pairs at 4.26 Å, all of the Pa1–Pa2 pairs at 4.70 Å and none of the Pa2–Pa2 pairs at 5.83 Å", "energy_meV_per_magnetic_atom": -2.5}, {"order": "spins opposed in none of the Pa1–Pa1 pairs at 3.98 Å, all of the Pa2–Pa2 pairs at 4.26 Å, half of the Pa1–Pa2 pairs at 4.70 Å and all of the Pa2–Pa2 pairs at 5.83 Å", "energy_meV_per_magnetic_atom": -1.7}, {"order": "parallel spins", "energy_meV_per_magnetic_atom": 0}]}, "ground_state": {"method": "r²SCAN", "program": "dft", "energy_above_hull_meV_per_atom": 0}, "notes_on_the_results": {"notes": ["By their coarse meshes of k-points, the list's energies can be several meV off.", "The magnetic order is undecided, since the lowest states are too close to rank with confidence. One of them has a net moment of 0.4 μB per formula unit, and the values are for another. Spins are parallel out to 3.98 Å, and opposed in 2/3 of the Pa2–Pa2 pairs at 4.26 Å and in 2/3 of the Pa1–Pa2 pairs at 4.70 Å. The spins form alternating (110) layers, 3.7 Å apart. The pairs that S bridges at over 140° are Pa–S–Pa at 5.83 Å (152°), 2/3 opposed.", "This is the lowest state found from ten collinear starts. The list's distances and energies, per Pa, are from rougher runs with fewer k-points, on the structure relaxed from parallel spins. With the full k-points, and relaxed only where that promised a gain, this state lies 3.5 meV per Pa below parallel spins. Relaxing this order promised next to no gain, so its structure is the one to which the parallel start relaxed. The list leaves out further states, from −1.1 up.", "Spin–orbit coupling takes the ground state's density of states at the Fermi level from 0.31 to 0.41 per eV per atom."]}}